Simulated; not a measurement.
{"formula": "Ba3BN3", "space_group": "P4/mmm", "property": "relaxed structure and formation energy", "method": {"name": "r²SCAN", "program": "dft", "known_error": "On compounds other than oxides and halides in our tests, it missed measured formation enthalpies by 0.06 eV per atom and volumes by 1.6% on average. Its competing phases and elements may have used one too. Put on one zero, their energies agreed within 0.13 meV per atom in nine of ten, but about one magnetic run in fifty ended in another state."}, "notes": ["A learned potential took the relaxation's first steps, and DFT finished it. No distortion of lower symmetry was looked for, except any that an order of spins or orbitals brings, so the crystal may be unstable against one.", "The hull is built from a list of measured and predicted phases of these elements, in the same method. Most of those were relaxed by a learned potential and then loosely by DFT, which in a few left the potential's cell as it was.", "A label such as Ba1 counts that element's sites, in the structure's order.", "The formation energy is relative to bcc Ba, α-rhombohedral B and N₂ molecules."], "caution": "Some of these results are doubtful; see the notes after them.", "values": {"formation_energy_eV_per_atom": -1.004, "energy_above_hull_meV_per_atom": 8, "cohesive_energy_eV_per_atom": 4.81, "band_gap_eV": 0.81, "gap_is_direct": false, "least_direct_gap_eV": 0.84, "density_g_per_cm3": 5.23, "volume_Å3_per_atom": 21.1, "magnetic_order": "none", "dimensions_of_bonding": 3, "is_polar": false, "nearest_neighbours_Å": {"B–N": 1.35, "Ba–N": 2.51}, "neighbours": {"Ba1": "6 N (4 at 2.92 and 2 at 2.98 Å) [BaN₆ octahedron]", "Ba2": "5 N (1 at 2.51 and 4 at 2.96 Å) [BaN₅ square pyramid]", "B": "2 N at 1.35 Å (180° apart)", "N1": "6 Ba (2 at 2.51 and 4 at 2.92 Å, the nearest two 180° apart)", "N2": "1 B at 1.35 Å and 5 Ba (4 at 2.96 and 1 at 2.98 Å)"}, "shortest_distances_of_other_pairs_Å": {"Ba–Ba": 3.64}, "lowest_mixture_of_other_formulas": [{"formula": "Ba3B2N4", "space_group": "P2_12_12_1", "share_of_atoms": 0.643, "formation_energy_eV_per_atom": -1.225, "structure_is_from": "the Materials Project"}, {"formula": "Ba12N7", "space_group": "P2/m", "share_of_atoms": 0.319, "formation_energy_eV_per_atom": -0.624, "structure_is_from": "our own calculations"}, {"formula": "BaN2", "space_group": "C2/c", "share_of_atoms": 0.038, "formation_energy_eV_per_atom": -0.68, "structure_is_from": "the Materials Project"}], "energy_above_that_mixture_meV_per_atom": 8}, "structure": {"cell": {"a": 4.127, "c": 8.67}, "sites": [["Ba", "1a", 0, 0, 0], ["Ba", "2h", 0.5, 0.5, 0.29], ["B", "1b", 0, 0, 0.5], ["N", "1c", 0.5, 0.5, 0], ["N", "2g", 0, 0, 0.3439]], "relaxed_in": "r²SCAN", "before_relaxation": {"source": "a calculated one from the Open Quantum Materials Database", "space_group": "P4/mmm", "cell": {"a": 4.118, "c": 8.767}, "sites": [["Ba", "1a", 0, 0, 0], ["Ba", "2h", 0.5, 0.5, 0.2918], ["B", "1b", 0, 0, 0.5], ["N", "1c", 0.5, 0.5, 0], ["N", "2g", 0, 0, 0.3449]]}}, "notes_on_the_results": {"notes": ["In a separate calculation of its elastic constants at 0 K, a strain lowered the structure's energy, so it came out mechanically unstable. These values are for it undistorted.", "Learned potentials relaxed some other structures of this formula and put them higher, and DFT didn't calculate them. The nearest is in space group P6_3/m, and is estimated to lie about 115 meV per atom higher.", "The relaxed crystal is itself among the listed phases, one built by analogy with a form of Ca₃BN₃.", "No moments survive from a start with parallel spins.", "The band gap is indirect, from Z to Γ. The least direct gap lies at Γ.", "At its size, the gap in r²SCAN is typically 20 to 40% too narrow, by our tests, and can be under half the real one."]}, "run_times": {"relaxation_and_ground_state": ["The learned potential PET-MAD, first guess at the structure, which DFT may not use (7 atoms): 17 s on 4 vCPUs (AMD EPYC).", "r²SCAN single point, 2 runs (7 atoms): 8 s (294 k-points) and 9 s (64 k-points, spin-polarised) on 4 vCPUs (AMD EPYC).", "r²SCAN relaxation (7 atoms, 128 k-points, 5 steps): 10 s on 4 vCPUs (AMD EPYC).", "r²SCAN single point with band energies, 2 runs (7 atoms, 144 k-points): 7 s (bands at 17 k-points) and 8 s (bands at 103 k-points) on 4 vCPUs (AMD EPYC).", "Together these used 3.9 vCPU-minutes."]}}